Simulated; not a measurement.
{"formula": "Rb3AuH4", "space_group": "Pmmn", "property": "spin–orbit splittings at the band edges", "method": {"name": "r²SCAN with spin–orbit coupling", "program": "dft", "known_error": "In our tests on 11 semiconductors with no atom heavier than tellurium, r²SCAN's split-off energies were typically 5% under the measured ones (in Carrier and Wei, arXiv:cond-mat/0403409), while its gaps are usually too narrow, and its spin splittings have had only one test against measurement (Sakano et al., arXiv:1205.3005)."}, "notes": ["The bands, and so the gap, were made self-consistent with spin–orbit coupling, with no atom moved.", "The crystal has an inversion, which with time reversal keeps every level twofold, so no band's spins are split.", "Coordinates of k are in the reciprocal axes of the conventional cell.", "The remaining notes are on the crystal's structure and ground state.", "The gap in r²SCAN is typically 20 to 30% too narrow, by our tests."], "values": {"r²SCAN_gap_without_the_coupling_eV": 2.33, "r²SCAN_gap_with_the_coupling_eV": 2.29, "valence_top_at": "Γ", "conduction_bottom_at": "near k = (0, 0, 0.21)", "valence_spin_splitting_meV": 0, "valence_spin_splitting_coefficient_α_eV_Å": 0, "conduction_spin_splitting_meV": 0, "conduction_spin_splitting_coefficient_α_eV_Å": 0}, "structure": {"origin_choice": 2, "cell": {"a": 6.034, "b": 9.015, "c": 6.187}, "sites": [["Rb", "2a", 0.25, 0.25, 0.1383], ["Rb", "4e", 0.25, -0.0012, 0.6884], ["Au", "2b", 0.25, 0.75, 0.2476], ["H", "4e", 0.25, 0.5706, 0.1623], ["H", "4f", 0.5221, 0.25, 0.5443]], "relaxed_in": "r²SCAN", "starting_structure": "a calculated one from the Alexandria database"}, "ground_state": {"method": "r²SCAN", "program": "dft", "energy_above_hull_meV_per_atom": 34, "magnetic_order": "none"}, "notes_on_the_results": {"notes": ["Without the coupling, neither edge is a threefold level that lies clear of the other bands, so no split-off energy is given."]}, "run_times": {"this_property": ["r²SCAN+SOC single point with band energies (16 atoms, 36 k-points, with a search for the band edges over many further k-points): 24 s on 16 vCPUs (Intel Xeon)."]}}